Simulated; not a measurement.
{"formula": "BaPdGe3", "space_group": "I4mm", "property": "surface energy and work function", "of": {"face": "(1 0 1)", "terminations": ["half a plane of Ba, with Ge at 1.03 Å and Pd at 1.48 Å beneath it as cut", "half a plane of Ba, with Ge at 1.06 Å and Ge at 1.66 Å beneath it as cut"]}, "method": {"name": "r²SCAN on a slab", "program": "dft", "known_error": "In our r²SCAN tests, work functions were 0.2 eV too low on average and up to 0.7 (37 faces of 16 crystals), and five elements' mean surface energies within 21% of measurement; compounds' are untested."}, "notes": ["The surface stress is rough: in our test on one face of a metal, it went from 0.8 to 1.9 N/m with the mesh and the thickness.", "The cut leaves half of one plane on each side, and a face that ends in a whole plane can have very different values.", "The cut breaks 23.0 Ba–Ge (3.41 to 3.49 Å), 9.6 Ba–Pd (3.58 to 3.68 Å), 3.8 Ge–Ge (2.73 Å) and 3.8 Pd–Ge (2.54 Å) bonds per nm², for the two new faces together.", "The slab's two sides differ, so its energy and stress are their means, and any pair of numbers is in the order of the terminations.", "The slab is bare and stoichiometric. A learned potential (PET-OMat) chose its cut and starting positions, from which r²SCAN relaxed it, with its middle held. A reconstruction may have been missed, and no other thickness was tried."], "values": {"mean_surface_energy_J_per_m2": 0.85, "work_function_eV": [2.52, 2.53], "mean_tensile_surface_stress_averaged_over_directions_N_per_m": 1.5, "outer_atoms_move_out_from_slab_middle_A": [{"Ba": -0.14}, {"Ba": -0.15}]}, "structure": {"cell": {"a": 4.574, "c": 10.424}, "sites": [["Ba", "2a", 0, 0, 0], ["Pd", "2a", 0, 0, 0.3529], ["Ge", "2a", 0, 0, 0.6038], ["Ge", "4b", 0, 0.5, 0.2465]], "relaxed_in": "r²SCAN", "starting_structure": "a calculated one from the Materials Project", "slab": {"atoms": 40, "thickness_A": 16.8, "surface_cell": {"a": 6.13, "b": 8.91, "gamma": 107.8}}}, "ground_state": {"method": "r²SCAN", "program": "dft", "energy_above_hull_meV_per_atom": 0, "magnetic_order": "none"}, "notes_on_the_results": {"notes": ["Another cut of this face gives 0.91 J/m², as the mean of its two sides."]}, "run_times": {"this_property": ["The learned potential PET-OMat, first guess at the structure, which DFT may not use (5 atoms): 6 s on 4 vCPUs (Intel Xeon).", "The learned potential PET-OMat, screening and relaxations of candidate slabs, 3 runs (at most 112 atoms): from 29 s (1 face) to 2.3 min (12 faces) on 16 vCPUs (AMD EPYC), summing to 3.4 min.", "r²SCAN relaxation in a fixed cell, 5 runs (cell with vacuum): from 18 s (15 atoms, 64 k-points, 4 steps) to 1.8 min (40 atoms, 30 k-points, 4 steps) on 16 vCPUs (AMD EPYC), summing to 4.8 min.", "r²SCAN single point, 7 runs: from 29 s (10 atoms, 1,053 k-points) to 2.8 min (40 atoms, 63 k-points, cell with vacuum) on 16 vCPUs, summing to 9.2 min.", "r²SCAN single point, 3 runs: from 68 s (15 atoms, 144 k-points, cell with vacuum) to 1.7 min (5 atoms, 1,872 k-points) on 4 vCPUs (AMD EPYC), summing to 4.0 min.", "Together these used 4.9 vCPU-hours.", "These runs were for 5 cuts of its faces together."]}}